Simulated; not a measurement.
{"formula": "HgP2", "space_group": "Pna2_1", "property": "lattice thermal conductivity", "of": {"temperature_K": 300}, "method": {"name": "the phonons' Boltzmann equation with three-phonon, four-phonon and isotope scattering, and wave-like tunnelling between branches, on forces from r²SCAN", "program": "The DFT code, phono3py 4.13 and FourPhonon 1.3, with our own scripts for the force constants", "known_error": "In our test of r²SCAN near 300 K on 44 crystals that are bonded in three dimensions, it lay typically 13% above single crystals' measured values and 50% above polycrystals', and one in ten was off by a factor of 2."}, "notes": ["The conductivity is a mean over directions, for the perfect lattice as it is at 0 K, whether or not that survives to this temperature.", "The force constants were fitted to the forces in 118 randomly displaced supercells, with Born charges found by perturbation theory with r²SCAN.", "The strongest bonds set the cubic forces' share, which says little of a loosely held atom.", "The carriers' medians are weighted by the heat that each mode carries, and that of the free path needn't be the product of the other two. These medians follow whichever modes still carry the heat, so more scattering can raise them.", "Branches are counted from the lowest at each wavevector.", "The phonons' mesh has 847 wavevectors, and a listed mode's share of the heat is that of all its equivalent wavevectors together. The modes nearest Γ also stand for the longer waves that the mesh misses, so their shares, and those of the lowest frequencies, depend on the mesh. The four-phonon rates are sampled at random, so the lifetime and share of a mode that is scattered mostly that way can be far off.", "Tunnelling between branches is in the conductivity, and is left out of the shares of the heat and of the medians.", "The grains' walls are taken to scatter every phonon. The values by axis within one grain have the bulk crystal's tunnelling.", "Wavevectors q are in the reciprocal axes of the conventional cell.", "The values leave out spin–orbit coupling.", "The remaining notes are on the crystal's structure and ground state.", "The gap in r²SCAN is typically 20 to 30% too narrow, by our tests."], "values": {"conductivity_W_per_m_K": 1.9, "conductivity_by_axis_W_per_m_K": {"a": 2.0, "b": 1.3, "c": 2.4}, "isotopically_pure_conductivity_W_per_m_K": 1.9, "conductivity_in_100_nm_grains_W_per_m_K": 1.1, "conductivity_by_axis_within_one_100_nm_grain_W_per_m_K": {"a": 0.9, "b": 0.75, "c": 1.5}, "frequency_below_which_heat_is_carried_in_100_nm_grains_cm-1": {"50%": 49, "90%": 186}, "percent_of_heat_by_the_lowest_three_branches_in_100_nm_grains": 46, "lattice_thermal_diffusivity_mm2_per_s": 1.2, "isochoric_heat_capacity_MJ_per_m3_K": 1.59, "heat_carriers": {"median_free_path_nm": 90, "median_speed_km_per_s": 1.8, "median_lifetime_ps": 41, "percent_of_heat_capacity_that_carries_half_the_heat": 0.27}, "frequency_below_which_heat_is_carried_cm-1": {"50%": 25, "90%": 143}, "percent_of_heat_by_frequency_cm-1": {"0 to 25": 51, "25 to 50": 21, "50 to 75": 11, "75 to 100": 2, "100 to 125": 2, "125 to 150": 6, "150 to 175": 2, "175 to 200": 1, "200 to 225": 1, "over 225": 4}, "percent_of_heat_by_branch": {"1": 28, "2": 21, "3": 20, "4": 1, "5": 1, "6": 1, "7 to 36": 28}, "modes_that_carry_the_most_heat": [{"branch": 1, "at": "q = (1/7, 0, 0)", "equivalent_wavevectors": 2, "frequency_cm-1": 11, "speed_km_per_s": 2.3, "lifetime_ps": 410, "percent_of_heat": 6.5}, {"branch": 3, "at": "q = (0, 0, 1/11)", "equivalent_wavevectors": 2, "frequency_cm-1": 22, "speed_km_per_s": 3.5, "lifetime_ps": 100, "percent_of_heat": 5.0}, {"branch": 3, "at": "q = (1/7, 0, 0)", "equivalent_wavevectors": 2, "frequency_cm-1": 20, "speed_km_per_s": 3.9, "lifetime_ps": 84, "percent_of_heat": 3.9}, {"branch": 3, "at": "q = (1/7, 0, 1/11)", "equivalent_wavevectors": 4, "frequency_cm-1": 29, "speed_km_per_s": 3.2, "lifetime_ps": 41, "percent_of_heat": 2.6}, {"branch": 2, "at": "q = (1/7, 0, 0)", "equivalent_wavevectors": 2, "frequency_cm-1": 12, "speed_km_per_s": 2.3, "lifetime_ps": 150, "percent_of_heat": 2.4}, {"branch": 3, "at": "q = (1/7, 1/11, 0)", "equivalent_wavevectors": 4, "frequency_cm-1": 29, "speed_km_per_s": 3.3, "lifetime_ps": 36, "percent_of_heat": 2.4}, {"branch": 2, "at": "q = (1/7, 1/11, 0)", "equivalent_wavevectors": 4, "frequency_cm-1": 17, "speed_km_per_s": 2.1, "lifetime_ps": 84, "percent_of_heat": 2.3}, {"branch": 1, "at": "q = (1/7, 1/11, 1/11)", "equivalent_wavevectors": 8, "frequency_cm-1": 18, "speed_km_per_s": 1.7, "lifetime_ps": 66, "percent_of_heat": 2.2}], "heat_capacity_weighted_anharmonic_linewidth_percent_of_frequency": 2.2, "cubic_forces_at_classical_thermal_displacements_percent_of_harmonic": 18, "four_phonon_percent_of_heat_carrying_phonons_scattering": 17, "tunnelling_percent_of_conductivity": 3}, "structure": {"cell": {"a": 9.863, "b": 5.447, "c": 5.154}, "sites": [["Hg", "4a", 0.1582, 0.1092, 0], ["P", "4a", 0.0082, 0.7289, 0.1547], ["P", "4a", 0.1195, 0.437, 0.3492]], "relaxed_in": "r²SCAN", "starting_structure": "a calculated one from the Open Quantum Materials Database"}, "ground_state": {"method": "r²SCAN", "program": "dft", "energy_above_hull_meV_per_atom": 0, "magnetic_order": "none"}, "notes_on_the_results": {"notes": ["The conductivity would be 23% higher without four-phonon scattering, and unchanged in the relaxation-time approximation.", "Our own correction for the longest sound waves, which phono3py's mesh samples poorly, gives 17% of the conductivity.", "Tunnelling isn't calculated again for the mean values without four-phonon scattering, with one isotope of each element and in grains, but is held at 0.06 W/(m K).", "By the fitted force constants, the lowest optical mode at Γ is 41 cm⁻¹, with 94% of its kinetic energy on Hg; and the lowest mode of the waves that double the cell, at q = (1/2, 1/2, 1/2), is 29 cm⁻¹, with 91% of its kinetic energy on Hg. Under 40 cm⁻¹ the fit can be off by tens of cm⁻¹, and can hide a weak instability.", "A separate calculation of its harmonic spectrum, by frozen waves, found no imaginary mode at its own wavevectors."]}, "run_times": {"this_property": ["Drawing of randomly displaced supercells: 2 s on 4 vCPUs (AMD EPYC).", "r²SCAN single point, 120 runs: from 9 s (36 atoms, 12 k-points) to 36 s (48 atoms, 12 k-points) on 16 vCPUs (AMD EPYC), summing to 30 min.", "r²SCAN single point, 2 runs (36 atoms, 8 k-points): 23 to 25 s each on 4 vCPUs (AMD EPYC).", "r²SCAN DFPT permittivity and Born charges with their ground state (12 atoms, 72 k-points, 196-point k-mesh for the density and further k-points of its own for the field's response): 58 s on 16 vCPUs (AMD EPYC).", "phono3py and FourPhonon, phonon Boltzmann transport with three-phonon scattering and randomly sampled four-phonon processes, after a fit of force constants to given forces (12 atoms, 847 three-phonon q-points): 4.4 min on 16 vCPUs (AMD EPYC).", "Together these used 9.5 vCPU-hours."]}}